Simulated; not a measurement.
{"formula": "Zn4Te3Se", "space_group": "P-43m", "property": "point defect", "of": {"defect": "Li on Zn's site"}, "method": {"name": "r²SCAN+rVV10 supercell at one k-point, searched from several starting structures in PBEsol, corrected for its size, and set against HSE06's band edges", "program": "VASP 6.6.1, with our DFT code for the band edges and the permittivity, and pydefect 0.10.1 for the correction", "known_error": "Twenty-four acceptors' levels were 0.26 eV from measured ones on average, and mostly too deep; formation energies were 0.5 eV off for Schottky and Frenkel pairs, nearly all in halides, and a like calculation of neutral oxygen vacancies was 0.8 eV off."}, "notes": ["Charges from +1 to −1 were calculated, in a supercell of 48 atoms whose images lie 10.3 Å apart. There, at one mean-value k-point, away from Γ, VASP relaxed six defect structures with PBEsol, and then, with r²SCAN+rVV10, the best at each charge that the defect held. A relaxation stops, often at its first step in the second functional, once it is predicted to gain under 4 meV more in the first or 8 meV in the second, and that gain is counted. One that runs out of steps may have up to 50 meV left. The size correction (after Kumagai and Oba) uses a static permittivity of 10.2.", "Only the nearest neighbours are listed, so longer bonds may be left out.", "The remaining notes are on the crystal's structure and ground state.", "The gap in r²SCAN+rVV10 is typically 20 to 30% too narrow, by our tests.", "With spin–orbit coupling a gap in r²SCAN+rVV10 is usually too narrow, so it needn't be nearer the real one than the gap without."], "structure": {"cell": {"a": 5.974}, "sites": [["Zn", "4e", 0.2406, 0.2406, 0.2406], ["Te", "3c", 0, 0.5, 0.5], ["Se", "1a", 0, 0, 0]], "relaxed_in": "r²SCAN+rVV10", "starting_structure": "an ordered model of a disordered alloy, made by putting other elements into a structure from the Materials Project or the Crystallography Open Database and relaxing it with the learned potential PET-OMat"}, "values": {"host_band_gap_eV": 2.08, "stable_charges": [0, -1], "transition_levels": [{"charges": "0/-1", "above_valence_band_eV": 0.08, "below_conduction_band_eV": 2.0, "kind": "shallow acceptor"}], "formation_energy_with_fermi_level_at_valence_band_top_eV": {"0": 0.97, "-1": 1.05}, "formation_energy_with_fermi_level_in_mid_gap_eV": 0.01, "growth_for_these_energies": {"favours_the_defect": "most", "chemical_potentials_from_elements_at_0_K_eV": {"Li": -1.84, "Zn": -1.07}, "in_equilibrium_with": ["the phases into which the crystal would decompose, in its place", "elemental Te", "solid ZnTe from the Materials Project", "solid Li₂Se from the Materials Project"]}}, "ground_state": {"method": "r²SCAN+rVV10", "program": "our DFT code", "energy_above_hull_meV_per_atom": 18, "magnetic_order": "none"}, "notes_on_the_results": {"notes": ["Aligned by the mean electrostatic potential, HSE06's valence-band top lies 0.27 eV below r²SCAN+rVV10's, and its conduction-band bottom 0.24 eV above r²SCAN+rVV10's, whose gap is 1.58 eV with the supercell's settings. These values leave out spin–orbit coupling, which narrows the ground state's gap by 0.24 eV. Unless it is said below, a deep level stays put while those edges move, so its depth changes by that edge's shift.", "The level (0/−1) is shallow: no deeper state of its hole was found by a search that began in PBEsol, and a hydrogen-like model with a calculated band mass of 0.61 free-electron masses binds it by roughly 0.08 eV.", "At a charge of −1, it has 1 Se at 2.49 Å and 3 Te at 2.66 Å, where Zn had 1 Se at 2.49 Å and 3 Te at 2.62 Å.", "These energies put the crystal 18 meV per atom above its competing phases of other formulas, which is within the functional's error, so it is taken as level with them, which narrows the chemical potentials' range or fixes them.", "With the Fermi level less than 1.04 eV below the conduction-band bottom its energy is below zero, so it would form until it had pushed the Fermi level back."]}, "run_times": {"this_property": ["Our DFT code, r²SCAN single point, 2 runs (8 atoms): 5 s (54 k-points) and 8 s (256 k-points) on 4 vCPUs (AMD EPYC 9R45).", "Our DFT code, r²SCAN single point with band energies, 3 runs (8 atoms): from 6 s (5×5×5 k-mesh, bands at 4 k-points) to 14 s (54 k-points, bands at 19 k-points) on 4 vCPUs, summing to 33 s.", "Our DFT code, HSE06 single point with band energies (8 atoms, 54 k-points, bands at 1 k-point): 15 s on 16 vCPUs (AMD EPYC).", "Our DFT code, r²SCAN DFPT Γ-point phonons, permittivity and Born charges with their ground state (8 atoms, 5×5×5 k-mesh, 5×5×5 k-mesh for the density and further k-points of its own for the field's response): 30 s on 16 vCPUs (AMD EPYC).", "pydefect, finite-size charge corrections, 9 runs: 2 s each on 4 vCPUs (Intel Xeon), summing to 18 s.", "Its runs, timed or not, include those on the perfect crystal, and any on an element, but not those behind its hull of competing phases."]}}